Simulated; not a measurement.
{"formula": "FeRuIr3", "space_group": "C2/m", "property": "plasma frequency and Fermi velocity", "method": {"name": "r²SCAN", "program": "The DFT code and BoltzTraP2 26.3.1", "known_error": "In our tests on 28 metals, its plasma frequencies missed the measured ones by 13% in the median and were mostly too high, most of all in the magnets Fe and FeSn, at 1.7 and 2.6 times the measured."}, "notes": ["BoltzTraP2 interpolated the bands from 4128 irreducible k-points. The sums over the Fermi surface are at 300 K, without spin–orbit coupling. The plasma frequency is Drude's, unscreened. All electrons are taken to have one mean free path λ, which isn't calculated. Correlations that make electrons heavier are left out.", "These are the figures of the magnetic order that is given, and can change much with that order.", "The remaining notes are on the crystal's structure and ground state.", "r²SCAN puts the magnetic metals Cr, Fe and Co too low in energy beside many of their compounds, so one that has been made can seem unstable, most of all where that element is among its competing phases.", "r²SCAN can give a metal moments that are too large, or that the real one lacks, and can choose the wrong order."], "structure": {"cell": {"a": 9.799, "b": 2.716, "c": 10.299, "beta": 93.23}, "sites": [["Fe", "4i", 0.1355, 0, 0.4848], ["Ru", "4i", 0.3333, 0, 0.0829], ["Ir", "4i", 0.0675, 0, 0.1167], ["Ir", "4i", 0.2654, 0, 0.7128], ["Ir", "4i", 0.4667, 0, 0.3245]], "relaxed_in": "r²SCAN", "starting_structure": "a calculated one from the Alexandria database"}, "values": {"plasma_frequency_eV": 4.03, "rms_fermi_velocity_1e5_m_per_s": 3.29, "resistivity_times_mean_free_path_1e-16_ohm_m2": 10.8, "lowest_plasma_frequency_eV": 2.41, "highest_plasma_frequency_eV": 5.81, "resistivity_times_mean_free_path_along_best_axis_1e-16_ohm_m2": 5.69, "resistivity_times_mean_free_path_along_worst_axis_1e-16_ohm_m2": 26.4}, "ground_state": {"method": "r²SCAN", "program": "dft", "energy_above_hull_meV_per_atom": 60, "magnetic_order": "antiferromagnetic"}, "notes_on_the_results": {"notes": ["The plasma frequency is 5.81 eV along b, 3.04 at 2° from the normal to the bc plane and 2.41 at 2° from c, with a root mean square of 4.03. On their own k-mesh, these sums have 0.79 states per eV and atom at the Fermi level.", "The resistivity times λ is 5.69 × 10⁻¹⁶ Ω m² along b, 15.9 at 4° from the normal to the bc plane and 26.4 at 4° from c, with a harmonic mean of 10.8.", "The remaining notes are on the crystal's structure and ground state.", "Against the structure on which the magnetic orders were first compared, the lowest one's relaxation shifts atoms by up to 0.07 Å."]}, "run_times": {"this_property": ["r²SCAN single point with band energies, 35 runs (20 atoms, 336 k-points, spin-polarised): from 58 s (bands at 88 k-points) to 2.5 min (bands at 258 k-points) on 16 vCPUs, summing to 57 min.", "BoltzTraP2, band interpolation and Boltzmann transport, 4 runs (20 atoms): from 7 s (50 bands, 218 irreducible k-points) to 21 s (50 bands, 1,518 irreducible k-points) on 4 vCPUs (Intel Xeon), summing to 49 s.", "BoltzTraP2, band interpolation and Boltzmann transport (20 atoms, 50 bands, 4,128 irreducible k-points): 59 s on 32 vCPUs (AMD EPYC).", "Together these used 16 vCPU-hours."]}}